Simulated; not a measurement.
{"title": "The residual resistivity of Mo2N (fcc metal with ordered N in half of its octahedral holes) with Cl on sites of N, 12.0 for each 100 of all its sites, which is 36% of its N sites", "composition, at.%": {"Mo": 66.7, "N": 21.4, "Cl": 12.0}, "the perfect crystal": "Mo2N (fcc metal with ordered N in half of its octahedral holes), I4_1/amd (141)", "series": ["The residual resistivity of Mo2N (fcc metal with ordered N in half of its octahedral holes) with Cl on sites of N", "The residual resistivity of Mo2N (fcc metal with ordered N in half of its octahedral holes) with defects, about 12 for each 100 of all the crystal's sites", "The residual resistivity of nitrides with Cl on sites of N, about 12 for each 100 of all the crystal's sites"], "method": "The Kubo–Greenwood formula, summed by our own script on the levels and velocities of plane-wave PAW DFT in VASP 6.6.1, in r²SCAN, PBEsol and LDA, all on structures that PBEsol relaxed at 520 eV on 2×2×2 k-points. Each method has one self-consistent run on each cell, on 8 other inequivalent k-points, at 400 eV, with a Gaussian smearing of 0.1 eV and the PBE PAW datasets N, Cl and Mo. The runs have no spin, and no moments were tried. A periodic cell conducts perfectly by itself, so each one's conductivity, as a mean over directions, was summed with an added scattering rate η of 0.1 to 0.5 eV (a Lorentzian's half width), and fitted to 1/(ρ + aη) + cη. The result is the cells' mean ρ, and the extrapolation is our own. The atoms are at rest, so it leaves out phonons, as well as grain boundaries, surfaces, spin–orbit coupling and localisation beyond the cell.", "structures found by": "Three supercells of different shapes each had 128 Mo and 64 N sites. In each, 23 random N atoms were replaced by Cl. Each cell was shaken and relaxed on the learned potential PET-MAD, and PBEsol then relaxed its atoms and its cell. The disorder is frozen in, and wasn't annealed. We didn't calculate whether the crystal would hold so much, or would hold it in this form, so a real film may instead have other defects, clusters or a second phase.", "our tests": "We compared about 680 of our results with about 3 defects for each 100 sites, in PBEsol, with the dilute limit by another method and program, which they needn't match exactly. In hosts with ample carriers, about 530 defects with no spin gave a median of 0.99 times that limit, with four fifths between 0.78 and 1.22 times, and all between 0.3 and 2.5. Another 70 weak scatterers, whose limit is under 5 µΩ·cm, gave 0.8 to 2.3 times, and 34 that were run with spin 0.2 to 1.9. In semimetals and other hosts with few carriers, 46 gave 0.1 to 3.3 times. That leaves out the cases that we call unresolved and ten whose guests lay in another place, and no larger amount was compared. The functionals share these errors, so their spread is no bound on them.", "lab check": "This method narrowly passed its lab check on crystals. r²SCAN (or PBEsol, for three with moments) was off by a factor of 1.32 on average, where our limit for passing is 1.35, against the measured residual resistivities of 21 crystals with 2 to 26% of vacancies or solutes. It gave 0.6 to 1.3 times the measured value, but 3.5 times for one nitride whose perfect crystal is unstable. It put in the right order all ten pairs that differ only in amount, and whose measured values differ by over 20%. None had interstitials or exchanged atoms, and none was of NiAl, TiN, Ru, Mo, Rh or Ir.", "doubts": ["Some of these results are doubtful; see the notes after them."], "results": {"r²SCAN": {"the residual resistivity, in µΩ·cm": 159, "the same from each cell alone, µΩ·cm": [159, 165, 153], "the same from η of 0.2 to 0.6 eV, µΩ·cm": 158, "the same for the perfect crystal, which should give zero, µΩ·cm": 6.6, "states at the Fermi level, per eV and atom": 0.56, "the perfect crystal's states there": 0.51}, "PBEsol": {"the residual resistivity, in µΩ·cm": 149, "the same from each cell alone, µΩ·cm": [149, 154, 144], "the same from η of 0.2 to 0.6 eV, µΩ·cm": 148, "the same for the perfect crystal, which should give zero, µΩ·cm": 7.0, "states at the Fermi level, per eV and atom": 0.61, "the perfect crystal's states there": 0.54}, "LDA": {"the residual resistivity, in µΩ·cm": 148, "the same from each cell alone, µΩ·cm": [148, 153, 143], "the same from η of 0.2 to 0.6 eV, µΩ·cm": 147, "the same for the perfect crystal, which should give zero, µΩ·cm": 7.0, "states at the Fermi level, per eV and atom": 0.62, "the perfect crystal's states there": 0.54}}, "the methods' range, as % of their mean": 7, "the resistivity over the number of defects for each 100 of all the sites, µΩ·cm": {"r²SCAN": 13, "PBEsol": 12, "LDA": 12}, "each element's rough share of the states at the Fermi level within the atoms' spheres, in r²SCAN, %": {"Mo": 95, "N": 3, "Cl": 2}, "the relaxed cells, in PBEsol": {"density, g/cm³": 8.83, "the perfect crystal's density, g/cm³": 9.58, "swelling over the perfect crystal with as many sites, % by volume (unsure by 0.5 points or more)": 12.6, "the largest principal strain of any cell against the perfect crystal, at equal volumes, % (unsure by up to 2 points)": 10.7, "rms move of the atoms from their sites, Å": 0.63, "shortest and typical distance from an atom of the first element to the nearest of the second, Å": {"Cl–Cl": [2.59, 2.76], "Cl–N": [2.51, 2.79], "Cl–Mo": [2.25, 2.36], "N–N": [2.63, 2.87], "N–Mo": [1.96, 2.05], "Mo–Mo": [2.26, 2.63]}}, "the first cell": {"vectors, Å": [[-6.602, -11.775, -4.339], [10.67, -6.929, -4.123], [2.139, -6.612, 11.833]], "atoms, Å": [["N", 1.87, -13.63, -2.11], ["N", 4.28, -18.47, -0.67], ["N", 6.05, -16.74, -4.35], ["N", 6.54, -13.88, -2.29], ["N", 6.51, -20.41, 3.62], ["N", -4.56, -13.97, -0.51], ["N", 6.04, -18.93, -2.75], ["N", -2.3, -11.49, -4.15], ["N", -2.17, -9.18, -2.2], ["N", -2.28, -15.87, 3.74], ["N", -2.21, -13.74, 5.7], ["N", -0.28, -13.73, -0.28], ["N", 1.95, -11.63, -4.05], ["N", 2.04, -9.41, -2.06], ["N", 2.02, -15.96, 3.44], ["N", 2.11, -13.84, 5.57], ["N", 4.29, -11.46, 2.0], ["N", 6.28, -11.82, -4.37], ["N", 6.32, -9.73, -2.48], ["N", 6.26, -16.24, 3.4], ["N", -2.16, -11.58, 3.51], ["N", 0.01, -7.0, 1.95], ["N", 0.03, -13.74, 7.7], ["N", -0.1, -11.59, 9.42], ["N", 2.02, -11.81, 3.72], ["N", 2.29, -8.44, 5.82], ["N", 4.27, -9.54, -0.43], ["N", 4.42, -13.19, 7.5], ["N", 6.42, -8.4, 6.13], ["N", 1.9, -19.22, -2.58], ["N", 8.37, -14.17, 7.44], ["N", 4.02, -20.21, 1.69], ["N", 0.1, -4.71, -0.34], ["N", -0.03, -2.67, 1.73], ["N", -0.13, -9.47, 7.41], ["N", 2.33, -6.42, 4.14], ["N", 2.09, -4.42, 6.02], ["N", -2.43, -13.68, -2.26], ["N", 4.17, -9.29, 8.06], ["N", -2.09, -18.0, 5.84], ["N", -0.27, -15.96, 1.77], ["Cl", 1.69, -17.05, -4.01], ["Cl", 2.02, -20.41, 3.58], ["Cl", 1.73, -19.55, 6.08], ["Cl", 4.07, -15.69, 1.46], ["Cl", 5.92, -18.62, 5.54], ["Cl", -0.11, -11.09, 1.77], ["Cl", 4.04, -13.94, -0.65], ["Cl", 6.38, -12.92, 5.4], ["Cl", 8.66, -14.17, -0.45], ["Cl", 8.48, -11.52, 2.71], ["Cl", 8.73, -16.1, 1.37], ["Cl", -0.14, -9.07, -0.06], ["Cl", 4.39, -6.34, 1.64], ["Cl", 2.15, -4.94, -2.18], ["Cl", 6.14, -10.72, 3.68], ["Cl", 8.48, -9.79, 0.65], ["Cl", 7.01, -5.44, -2.03], ["Cl", 10.85, -12.04, 3.76], ["Cl", 10.52, -12.78, 6.22], ["Cl", 4.44, -5.04, -0.73], ["Cl", -0.06, -18.09, -1.07], ["Cl", 6.26, -24.8, 3.07], ["Cl", 3.33, -16.9, -6.39], ["Mo", 1.84, -15.65, -2.08], ["Mo", 4.08, -16.33, -4.16], ["Mo", 4.4, -16.45, -1.04], ["Mo", 1.74, -16.18, 1.24], ["Mo", -0.9, -15.2, -6.29], ["Mo", 4.53, -19.83, 3.66], ["Mo", 1.82, -13.73, -4.28], ["Mo", -0.26, -13.73, -2.41], ["Mo", 4.03, -18.23, 1.4], ["Mo", 6.34, -18.51, -0.67], ["Mo", 6.58, -18.24, 3.23], ["Mo", 3.63, -18.03, 5.66], ["Mo", 6.34, -15.84, -2.46], ["Mo", -2.58, -9.63, -0.16], ["Mo", -2.45, -9.6, 3.14], ["Mo", 6.31, -16.37, 1.17], ["Mo", 4.25, -14.31, -6.12], ["Mo", -2.1, -13.66, 7.84], ["Mo", 6.31, -13.86, -4.44], ["Mo", 3.91, -14.14, -3.01], ["Mo", -4.61, -14.03, 1.7], ["Mo", -2.46, -13.88, -0.17], ["Mo", -2.32, -13.73, 3.59], ["Mo", 6.36, -20.49, 1.49], ["Mo", -2.39, -11.6, -2.08], ["Mo", -0.19, -11.34, -3.98], ["Mo", -0.39, -11.72, -0.44], ["Mo", -2.66, -11.84, 1.45], ["Mo", -2.12, -15.85, 5.81], ["Mo", -0.11, -15.96, 3.84], ["Mo", -0.03, -15.89, 7.53], ["Mo", -4.23, -9.21, -2.2], ["Mo", -0.32, -13.88, 1.78], ["Mo", 1.79, -13.53, 0.07], ["Mo", 1.86, -13.83, 3.49], ["Mo", -0.08, -13.85, 5.59], ["Mo", 1.86, -11.51, -1.98], ["Mo", 4.1, -11.65, -3.98], ["Mo", 4.12, -11.58, -0.21], ["Mo", 2.23, -11.19, 1.76], ["Mo", 2.03, -15.92, 5.57], ["Mo", 4.13, -16.26, 3.79], ["Mo", 2.02, -9.52, -4.22], ["Mo", -0.09, -9.31, -2.41], ["Mo", 4.34, -13.44, 2.21], ["Mo", 6.32, -13.84, -0.1], ["Mo", 6.36, -14.26, 3.44], ["Mo", 4.19, -14.0, 5.58], ["Mo", 6.5, -11.84, -2.28], ["Mo", 8.48, -11.77, -4.39], ["Mo", 8.58, -11.76, -0.52], ["Mo", 6.36, -11.93, 1.34], ["Mo", 6.17, -16.14, 5.57], ["Mo", 8.44, -16.32, 3.75], ["Mo", 6.25, -9.71, -4.58], ["Mo", 4.18, -9.57, -2.51], ["Mo", 8.32, -13.72, 2.01], ["Mo", 0.37, -6.55, 4.07], ["Mo", 10.62, -14.39, 3.31], ["Mo", 8.52, -14.25, 5.35], ["Mo", -2.26, -11.68, 5.62], ["Mo", -0.06, -11.75, 3.98], ["Mo", -0.08, -11.49, 7.27], ["Mo", 8.58, -18.43, 5.37], ["Mo", 0.48, -8.96, 2.62], ["Mo", 2.3, -9.11, 0.12], ["Mo", 2.71, -8.62, 3.7], ["Mo", 0.57, -9.36, 5.33], ["Mo", -2.2, -7.09, -1.97], ["Mo", 2.15, -13.78, 7.67], ["Mo", 0.33, -6.72, -0.19], ["Mo", -2.01, -6.93, 1.31], ["Mo", 2.0, -11.72, 5.76], ["Mo", 3.87, -10.85, 4.07], ["Mo", 3.97, -11.18, 7.09], ["Mo", 1.94, -11.64, 9.39], ["Mo", 4.52, -9.45, 1.64], ["Mo", 6.4, -9.69, -0.4], ["Mo", 5.88, -8.45, 3.98], ["Mo", 4.28, -8.37, 6.14], ["Mo", 2.0, -7.4, -2.4], ["Mo", 6.27, -14.28, 7.52], ["Mo", 4.51, -7.5, -0.56], ["Mo", 2.07, -6.5, 1.94], ["Mo", 6.51, -10.45, 5.99], ["Mo", 8.91, -11.05, 5.05], ["Mo", 8.45, -12.04, 7.53], ["Mo", 6.36, -11.49, 8.23], ["Mo", 8.63, -8.97, 3.11], ["Mo", 10.65, -9.44, -0.27], ["Mo", 4.35, -20.59, -0.33], ["Mo", 1.81, -20.11, 1.14], ["Mo", 6.4, -7.67, -2.28], ["Mo", 10.54, -14.79, 7.37], ["Mo", 8.56, -7.67, -0.42], ["Mo", 6.42, -7.49, 1.27], ["Mo", 4.22, -22.19, 2.06], ["Mo", -4.37, -15.79, 3.91], ["Mo", 6.55, -22.5, 3.54], ["Mo", 3.82, -21.95, 4.69], ["Mo", -0.09, -4.78, 1.8], ["Mo", 2.23, -4.27, 0.16], ["Mo", 2.16, -4.3, 3.86], ["Mo", 10.69, -11.56, 1.5], ["Mo", 10.62, -16.33, 5.41], ["Mo", 2.13, -9.29, 7.78], ["Mo", -0.07, -2.69, -0.38], ["Mo", 8.46, -9.7, -2.34], ["Mo", 2.36, -6.47, 6.4], ["Mo", 4.29, -6.15, 4.19], ["Mo", -2.29, -17.96, 3.75], ["Mo", 1.78, -7.17, 9.33], ["Mo", -2.5, -15.76, -2.3], ["Mo", -0.33, -15.76, -3.72], ["Mo", -0.35, -15.82, -0.34], ["Mo", -2.4, -15.98, 1.6], ["Mo", 4.17, -8.24, 10.0], ["Mo", 6.08, -8.46, 8.24], ["Mo", -2.42, -13.67, -4.35], ["Mo", -4.56, -13.87, -2.68], ["Mo", -0.38, -18.13, 1.91], ["Mo", 2.24, -18.03, -0.69], ["Mo", 2.01, -17.98, 3.43], ["Mo", -0.07, -18.02, 5.58], ["Mo", 10.29, -7.58, -2.39], ["Mo", -4.37, -11.23, -3.92], ["Mo", -4.74, -11.82, -0.69], ["Mo", 3.95, -19.0, -2.66]]}, "notes_on_the_results": {"doubts": ["Even with no defects, the shaken crystal's atoms ended 0.11 Å (rms) from the sites that another functional gave, so the host is unstable, or its structure depends on the functional. Its own distortion is in these values and in the perfect crystal's.", "Even the perfect crystal changed its shape by 3% as it relaxed, from the one that another functional gave, and so may no longer have the named structure.", "In the relaxation up to 61% of a cell's atoms on sites moved by over 0.6 Å, so the lattice has partly rebuilt itself, and the name says only how it began.", "A cell changed its shape by 11%, which a film's surroundings might not allow.", "A relaxation stopped early, with forces of up to 0.20 eV/Å and pressures of up to 0.5 GPa."]}, "run_times": ["relaxations with the learned potential PET-MAD, and not DFT, 4 runs (192 atoms): 38 to 139 s each on 4 vCPUs (AMD EPYC).", "PBEsol relaxation, in VASP, 10 runs (192 atoms): 800 to 9,063 s each on 32 vCPUs (AMD EPYC, Intel Xeon).", "r²SCAN single point with optical matrix elements, in VASP, 6 runs (192 atoms): 1,246 to 3,374 s each on 32 vCPUs (AMD EPYC).", "PBEsol single point with optical matrix elements, in VASP, 6 runs (192 atoms): 1,261 to 3,731 s each on 32 vCPUs (AMD EPYC).", "LDA single point with optical matrix elements, in VASP, 6 runs (192 atoms): 1,102 to 2,391 s each on 32 vCPUs (AMD EPYC, Intel Xeon)."]}